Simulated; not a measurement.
{"material": "Mo₀.₅W₀.₅S₂ on GeI₂", "family": "stacked monolayers of unlike semiconductors", "design": {"first": "GeI2", "second": "Mo0.5W0.5S2"}, "what": "The band offsets of one monolayer on another. The barrier for an electron is the second sheet's conduction edge less the first's, and for a hole the first's valence edge less the second's. Where a sheet's two faces are of different elements, the one named last faces the other sheet. A polar sheet's free structure may be given either way up. No sheet's stability was tested. Structures are Cartesian, in Å.", "method": "Each free sheet is relaxed in r²SCAN+rVV10 within its structure type, after a rough relaxation in PBEsol. Its band edges against the vacuum are HSE06's, with r²SCAN's shift by spin–orbit coupling. A slightly strained common cell, relaxed in r²SCAN+rVV10, adds the dipole that joining makes. It stands for a twisted or incommensurate stack, on which the spacing and binding depend. The sheets' mixing of states and screening of each other are left out, as are excitons, and an alloy is one ordered cell. All is in VASP, without spin polarisation.", "check_against_measurements": {"summary": "No barrier for electrons was scored against a measurement in this family. Five between dichalcogenides of Mo, W or Pt were missed by 0.07 eV on average (Baranowski 2017, Li 2021, Catanzaro 2023, Zhao 2024, Zhang 2025). The one that was found for another sheet, from MoS₂ into BN, is converted from two measurements for holes that disagree (Xing 2020, Huberich 2026), and the calculation is 1.3 eV under their mean. The barrier for holes failed its check, mostly through doubtful measurements that it missed by up to 2.8 eV, as from WSe₂ into SnS₂ (Zribi 2019). It was 0.4 to 0.5 eV too small into BN from three dichalcogenides (Ulstrup 2019, Sushko 2020, Magorrian 2022), and 0.4 too large from MoSe₂ into PbI₂ (Xiao 2020). From WS₂ into GaS it is 0.97 eV, against 0.58 for stoichiometric GaS and 0.92 for a sulphur-poor film (Lu 2021). The least change below is a guess from those misses. No binding energy was checked.", "properties": {"barrier for electrons": {"bar": "unchecked", "least_change_taken_as_resolved": "0.6 eV"}}, "failed": {"barrier for holes": "an error in a change of 1.12 eV, against a bar of 0.35 and 1.07 for predicting no change, mostly through three doubtful measurements among nine"}}, "caution": "Some of these results are doubtful; see the notes after them.", "first": {"name": "GeI2", "formula": "GeI2", "structure_type": "octahedra, like CdI₂", "edges_against_the_facing_vacuum_eV": {"r2SCAN": {"valence": -6.037, "conduction": -3.591}, "HSE06": {"valence": -6.323, "conduction": -3.517}, "HSE06_with_spin_orbit_shift": {"valence": -6.225, "conduction": -3.56}}, "edges_in_this_cell's_zone": ["0.31 Å⁻¹ from Γ", "Γ"], "gap_eV": 2.665, "least_direct_gap_eV": 3.06, "vacuum_rise_from_far_to_facing_side_eV": -0.0, "before_relaxing": {"symbols": ["I", "Ge", "I"], "cell": [[3.7037, 0.0, 0.0], [-1.85185, 3.207498, 0.0], [0.0, 0.0, 16.922763]], "positions": [[-0.0, 2.138332, 7.0], [0.0, 0.0, 8.461381], [1.85185, 1.069166, 9.922763]]}, "relaxed": {"symbols": ["I", "Ge", "I"], "cell": [[4.22701, 0.0, 0.0], [-2.113505, 3.660698, 0.0], [0.0, 0.0, 17.496438]], "positions": [[-0.0, 2.440465, 7.0], [-0.0, 0.0, 8.748219], [2.113505, 1.220233, 10.496438]]}}, "second": {"name": "Mo0.5W0.5S2", "formula": "MoWS4", "structure_type": "trigonal prisms, with the metals ordered in a 2×2 cell", "edges_against_the_facing_vacuum_eV": {"r2SCAN": {"valence": -6.015, "conduction": -4.175}, "HSE06": {"valence": -6.237, "conduction": -4.026}, "HSE06_with_spin_orbit_shift": {"valence": -6.098, "conduction": -4.047}}, "edges_in_this_cell's_zone": ["K", "K"], "gap_eV": 2.051, "least_direct_gap_eV": 2.051, "vacuum_rise_from_far_to_facing_side_eV": 0.0, "before_relaxing": {"symbols": ["S", "Mo", "S", "S", "Mo", "S", "S", "W", "S", "S", "W", "S"], "cell": [[6.3142, 0.0, 0.0], [-3.1571, 5.468258, 0.0], [0.0, 0.0, 17.153204]], "positions": [[-0.0, 1.822753, 7.0], [0.0, 0.0, 8.576602], [-0.0, 1.822753, 10.153204], [-1.57855, 4.556881, 7.0], [-1.57855, 2.734129, 8.576602], [-1.57855, 4.556881, 10.153204], [3.1571, 1.822753, 7.0], [3.1571, 0.0, 8.576602], [3.1571, 1.822753, 10.153204], [1.57855, 4.556881, 7.0], [1.57855, 2.734129, 8.576602], [1.57855, 4.556881, 10.153204]]}, "relaxed": {"symbols": ["S", "Mo", "S", "S", "Mo", "S", "S", "W", "S", "S", "W", "S"], "cell": [[6.349885, 0.000298, 0.0], [-3.174685, 5.498715, 0.0], [0.0, 0.0, 17.119215]], "positions": [[0.002468, 1.83433, 7.0], [0.004849, 0.0028, 8.559608], [0.002468, 1.83433, 10.119215], [-1.584874, 4.583688, 7.0], [-1.582493, 2.752157, 8.559608], [-1.584874, 4.583688, 10.119215], [3.172849, 1.831845, 7.001734], [-0.004997, 5.49583, 8.559608], [3.172849, 1.831845, 10.117481], [1.585507, 4.581203, 7.001734], [1.582345, 2.746472, 8.559608], [1.585507, 4.581203, 10.117481]]}}, "alignment": "type I, with both carriers lowest in Mo₀.₅W₀.₅S₂", "barriers_from_first_into_second_eV": {"electron": -0.411, "hole": -0.203}, "stack": {"principal_strains": [[0.0008, 0.0007], [-0.0007, -0.0008]], "spacing_A": 3.589, "rigid_binding_meV_per_A2": 13.39, "rise_of_second_sheet_by_the_dipole_eV": 0.076, "before_relaxing": {"symbols": ["I", "Ge", "I", "I", "Ge", "I", "I", "Ge", "I", "I", "Ge", "I", "I", "Ge", "I", "I", "Ge", "I", "I", "Ge", "I", "I", "Ge", "I", "I", "Ge", "I", "S", "Mo", "S", "S", "Mo", "S", "S", "W", "S", "S", "W", "S", "S", "Mo", "S", "S", "Mo", "S", "S", "W", "S", "S", "W", "S", "S", "Mo", "S", "S", "Mo", "S", "S", "W", "S", "S", "W", "S", "S", "Mo", "S", "S", "Mo", "S", "S", "W", "S", "S", "W", "S"], "cell": [[12.690403, 0.0, 0.0], [-6.344686, 10.989914, 0.0], [0.0, 0.0, 24.152653]], "positions": [[0.000115, 2.442203, 7.0], [0.0, 0.0, 8.748219], [2.115125, 1.221102, 10.496438], [-2.114781, 6.105507, 7.0], [-2.114895, 3.663305, 8.748219], [0.000229, 4.884406, 10.496438], [-4.229676, 9.768812, 7.0], [-4.229791, 7.326609, 8.748219], [-2.114666, 8.547711, 10.496438], [4.230249, 2.442203, 7.0], [4.230134, 0.0, 8.748219], [6.345259, 1.221102, 10.496438], [2.115354, 6.105507, 7.0], [2.115239, 3.663305, 8.748219], [4.230364, 4.884406, 10.496438], [0.000459, 9.768812, 7.0], [0.000344, 7.326609, 8.748219], [2.115469, 8.547711, 10.496438], [8.460384, 2.442203, 7.0], [8.460269, 0.0, 8.748219], [10.575394, 1.221102, 10.496438], [6.345488, 6.105507, 7.0], [6.345374, 3.663305, 8.748219], [8.460498, 4.884406, 10.496438], [4.230593, 9.768812, 7.0], [4.230478, 7.326609, 8.748219], [6.345603, 8.547711, 10.496438], [3.480392, 3.83193, 17.152653], [3.478013, 5.662159, 15.593045], [3.480392, 3.83193, 14.033438], [5.066563, 1.084451, 17.152653], [5.064184, 2.914681, 15.593045], [5.066563, 1.084451, 14.033438], [0.31235, 3.834562, 17.150919], [3.487851, 0.173032, 15.593045], [0.31235, 3.834562, 14.035172], [1.898521, 1.087083, 17.150919], [1.901681, 2.920511, 15.593045], [1.898521, 1.087083, 14.035172], [0.30805, 9.326887, 17.152653], [0.305671, 11.157116, 15.593045], [0.30805, 9.326887, 14.033438], [1.89422, 6.579408, 17.152653], [1.891841, 8.409638, 15.593045], [1.89422, 6.579408, 14.033438], [-2.859993, 9.329519, 17.150919], [0.315509, 5.667988, 15.593045], [-2.859993, 9.329519, 14.035172], [-1.273822, 6.58204, 17.150919], [-1.270662, 8.415467, 15.593045], [-1.273822, 6.58204, 14.035172], [9.825594, 3.83193, 17.152653], [9.823215, 5.662159, 15.593045], [9.825594, 3.83193, 14.033438], [11.411765, 1.084451, 17.152653], [11.409386, 2.914681, 15.593045], [11.411765, 1.084451, 14.033438], [6.657551, 3.834562, 17.150919], [9.833053, 0.173032, 15.593045], [6.657551, 3.834562, 14.035172], [8.243722, 1.087083, 17.150919], [8.246882, 2.920511, 15.593045], [8.243722, 1.087083, 14.035172], [6.653251, 9.326887, 17.152653], [6.650872, 11.157116, 15.593045], [6.653251, 9.326887, 14.033438], [8.239422, 6.579408, 17.152653], [8.237043, 8.409638, 15.593045], [8.239422, 6.579408, 14.033438], [3.485209, 9.329519, 17.150919], [6.66071, 5.667988, 15.593045], [3.485209, 9.329519, 14.035172], [5.071379, 6.58204, 17.150919], [5.074539, 8.415467, 15.593045], [5.071379, 6.58204, 14.035172]]}, "relaxed": {"symbols": ["I", "Ge", "I", "I", "Ge", "I", "I", "Ge", "I", "I", "Ge", "I", "I", "Ge", "I", "I", "Ge", "I", "I", "Ge", "I", "I", "Ge", "I", "I", "Ge", "I", "S", "Mo", "S", "S", "Mo", "S", "S", "W", "S", "S", "W", "S", "S", "Mo", "S", "S", "Mo", "S", "S", "W", "S", "S", "W", "S", "S", "Mo", "S", "S", "Mo", "S", "S", "W", "S", "S", "W", "S", "S", "Mo", "S", "S", "Mo", "S", "S", "W", "S", "S", "W", "S"], "cell": [[12.690403, 0.0, 0.0], [-6.344686, 10.989914, 0.0], [0.0, 0.0, 24.223806]], "positions": [[0.000126, 2.440247, 7.003399], [-0.001794, -0.000973, 8.742554], [2.120609, 1.224544, 10.481976], [-2.116828, 6.104363, 7.001789], [-2.116239, 3.66333, 8.748242], [-0.001959, 4.895918, 10.499204], [-4.231312, 9.769794, 7.003468], [8.459547, 7.325183, 8.748184], [-2.105682, 8.539994, 10.49888], [4.229361, 2.441665, 7.003573], [4.230807, -0.000391, 8.745744], [6.35238, 1.220914, 10.501602], [2.116032, 6.103486, 7.0], [2.11476, 3.663947, 8.745887], [4.233523, 4.8907, 10.50163], [-0.00098, 9.770418, 7.00002], [0.000299, 7.326544, 8.749951], [2.111273, 8.545257, 10.50654], [8.460912, 2.442918, 7.003421], [8.460827, 1.1e-05, 8.749775], [10.562386, 1.222504, 10.494485], [6.346399, 6.105594, 7.003351], [6.346701, 3.664058, 8.751813], [8.458965, 4.883412, 10.507337], [4.233318, 9.7704, 7.001383], [4.231059, 7.327294, 8.749726], [6.340074, 8.535851, 10.494292], [3.484384, 3.83655, 17.209664], [3.478612, 5.662286, 15.641554], [3.475387, 3.82516, 14.090208], [5.07174, 1.084864, 17.209497], [5.063888, 2.914414, 15.647074], [5.057539, 1.084172, 14.089373], [0.310641, 3.839388, 17.209883], [3.486434, 0.1739, 15.659371], [0.314675, 3.82522, 14.095188], [1.89976, 1.088008, 17.223806], [1.901546, 2.91865, 15.659671], [1.893646, 1.084048, 14.110356], [0.310016, 9.327341, 17.200158], [6.650548, 0.16796, 15.641148], [0.305497, 9.328904, 14.076572], [1.894282, 6.58081, 17.199904], [1.892077, 8.409975, 15.637832], [1.893687, 6.576714, 14.077621], [-2.856341, 9.325562, 17.210064], [0.314408, 5.667489, 15.641713], [-2.867877, 9.336486, 14.09649], [-1.273537, 6.582219, 17.200331], [-1.270667, 8.415037, 15.642074], [-1.275076, 6.582143, 14.077851], [9.822728, 3.834655, 17.204626], [-2.866891, 5.662406, 15.640551], [9.831037, 3.828959, 14.082015], [11.40688, 1.085246, 17.217257], [-1.280568, 2.91417, 15.653299], [11.422577, 1.082682, 14.100426], [6.659472, 3.834952, 17.200469], [9.833577, 0.17351, 15.6474], [6.655191, 3.83337, 14.081111], [8.24273, 1.088109, 17.201706], [8.247759, 2.919773, 15.640488], [8.247077, 1.086459, 14.079807], [6.651586, 9.322141, 17.217723], [0.305731, 0.167233, 15.666996], [6.657317, 9.336002, 14.100451], [8.239549, 6.574225, 17.204862], [-4.453974, 8.409869, 15.654036], [8.239175, 6.586403, 14.082587], [3.482534, 9.327573, 17.202242], [6.660097, 5.668256, 15.640373], [3.491981, 9.332967, 14.084231], [5.071589, 6.58008, 17.201993], [5.075697, 8.415025, 15.647596], [5.072225, 6.585498, 14.07958]]}}, "notes_on_the_results": {"warnings": ["One barrier is too near zero for this method to settle the type of alignment."]}, "run_times": ["r²SCAN+rVV10 relaxation of a free sheet in VASP, on 8×8 k-points (3 atoms): 462 s on 16 vCPUs (AMD EPYC).", "r²SCAN and HSE06 bands of a free sheet in VASP, on 12×12 k-points (3 atoms): 121 s on 16 vCPUs (AMD EPYC).", "r²SCAN bands of a free sheet with spin–orbit coupling in VASP, on 24×24 k-points (3 atoms): 313 s on 16 vCPUs (AMD EPYC).", "r²SCAN+rVV10 relaxation of a free sheet in VASP, on 5×5 k-points (12 atoms): 887 s on 16 vCPUs (AMD EPYC).", "r²SCAN and HSE06 bands of a free sheet in VASP, on 6×6 k-points (12 atoms): 373 s on 60 vCPUs (Intel Xeon).", "r²SCAN bands of a free sheet with spin–orbit coupling in VASP, on 6×6 k-points (12 atoms): 262 s on 60 vCPUs (Intel Xeon).", "r²SCAN+rVV10 search for the stack's spacing in VASP, on 2×2 k-points (75 atoms): 1,572 s on 60 vCPUs (AMD EPYC).", "r²SCAN+rVV10 relaxation of the stack in VASP, on 2×2 k-points (75 atoms): 2,264 s on 60 vCPUs (Intel Xeon).", "r²SCAN+rVV10 energy and dipole of the stack in VASP, on 2×2 k-points (75 atoms): 801 s on 60 vCPUs (AMD EPYC).", "r²SCAN+rVV10 energy and dipole of the stack's lower sheet in VASP, on 2×2 k-points (27 atoms): 286 s on 60 vCPUs (AMD EPYC).", "r²SCAN+rVV10 energy and dipole of the stack's upper sheet in VASP, on 2×2 k-points (48 atoms): 579 s on 60 vCPUs (Intel Xeon)."]}